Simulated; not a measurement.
{"formula": "BaSnF6", "space_group": "R-3", "property": "point defect", "of": {"defect": "Sn on Ba's site"}, "method": {"name": "HSE06 supercell at one k-point, with the atoms held where r²SCAN left them after a search in PBEsol, and corrected for its size", "program": "VASP 6.6.1, with our DFT code for the band gap and the permittivities, and pydefect 0.10.1 for the correction", "known_error": "This sort of defect wasn't checked systematically, but donors' levels deeper than 0.1 eV were 0.3 eV from measured ones on average, and anion vacancies' 0.5 eV."}, "notes": ["Charges from +2 to 0 were calculated, in a supercell of 64 atoms whose images lie 9.9 Å apart. There, at one mean-value k-point, away from Γ, VASP relaxed twelve defect structures with PBEsol, and then, with r²SCAN, the best at each charge that the defect held. A relaxation stops, often at its first step in the second functional, once it is predicted to gain under 4 meV more in the first or 8 meV in the second, and that gain is counted. One that runs out of steps may have up to 50 meV left. The size correction (after Kumagai and Oba) uses a static permittivity of 8.5 to 8.6 by axis.", "VASP then ran HSE06 on three of the defect's structures and on the perfect cell, with the atoms held. Those are the states that were stable in r²SCAN or might become so, and the hybrid hasn't tested any other charge. The valence-band top is the perfect cell's highest level, moved by r²SCAN's step from its k-point to the true top, and the gap of 7.8 eV is HSE06's by our DFT code. These values leave out spin–orbit coupling, which hardly changes the ground state's gap.", "Only the nearest neighbours are listed, so longer bonds may be left out.", "The remaining notes are on the crystal's structure and ground state.", "The gap of a halide in r²SCAN is typically 25 to 35% too narrow, by our tests."], "caution": "Some of these results are doubtful; see the notes after them.", "values": {"host_band_gap_eV": 7.85, "stable_charges": [2, 0], "further_charges_may_be_stable": true, "transition_levels": [{"charges": "+2/0", "above_valence_band_eV": 2.89, "below_conduction_band_eV": 4.96}]}, "structure": {"cell": {"a": 7.407, "c": 7.383}, "sites": [["Ba", "3a", 0, 0, 0], ["Sn", "3b", 0, 0, 0.5], ["F", "18f", 0.0669, 0.2346, 0.6657]], "relaxed_in": "r²SCAN", "starting_structure": "a calculated one from the Materials Project"}, "ground_state": {"method": "r²SCAN", "program": "our DFT code", "energy_above_hull_meV_per_atom": 0, "magnetic_order": "none"}, "notes_on_the_results": {"notes": ["As the Fermi level rises through the gap, the defect's charge goes from +2 to 0. (+2/0) lies 2.89 eV above the valence-band top and 4.96 eV below the conduction-band bottom. It takes more than one electron at once (negative U), and there the charge +1 lies 0.19 eV higher. No negative state was found to be stable in the gap.", "Counting from the valence-band top, the study from r²SCAN's energies, in the same gap, has (+2/0) at 2.89 eV.", "At a charge of +2, it has 6 F at 1.99 to 2.09 Å, where Ba had 12 F at 2.80 to 2.92 Å (of which 6 F are now 3.41 to 3.93 Å away), and lies 1.1 Å off the site, and 3 F atoms have moved 0.8 to 1.0 Å towards the defect's site. At a charge of 0, it has 7 F at 2.26 to 3.06 Å, where Ba had 12 F at 2.80 to 2.92 Å (of which 5 F are now 3.08 to 3.35 Å away), and lies 0.5 Å off the site.", "At a charge of +2 at least one starting structure didn't settle, or rearranged the whole cell, and is left out. No run was made at a negative charge, since the search stops where PBEsol shows no level of the defect's own for more electrons, so such a state isn't ruled out.", "HSE06 often makes so wide a gap too narrow, by a few tenths of an eV or, in the widest, by over 2 eV, so levels may lie further from one edge or both than is given, and one just inside the true gap may be missed."]}, "run_times": {"this_property": ["Our DFT code, r²SCAN single point (8 atoms, 81 k-points): 6 s on 4 vCPUs (AMD EPYC).", "Our DFT code, HSE06 single point (8 atoms, 54 k-points): 15 s on 16 vCPUs (AMD EPYC).", "Our DFT code, r²SCAN single point with band energies (8 atoms, 160 k-points, bands at 4 k-points): 7 s on 4 vCPUs (AMD EPYC).", "Our DFT code, r²SCAN DFPT Γ-point phonons, permittivity and Born charges with their ground state (8 atoms, 81 k-points, further k-points of its own for the field's response): 13 s on 16 vCPUs (AMD EPYC).", "pydefect, finite-size charge corrections, 10 runs: 2 to 3 s each on 4 vCPUs (Intel Xeon), summing to 24 s.", "Its runs, timed or not, include those on the perfect crystal, and the semilocal search for the defect's structures."]}}